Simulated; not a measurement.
{"formula": "La3Zn", "space_group": "P4/mmm", "property": "relaxed structure and formation energy", "method": {"name": "r²SCAN", "program": "dft", "known_error": "On alloys and other crystals with few anions or none in our tests, it missed measured formation enthalpies by 0.05 eV per atom and volumes by 1.5% on average. Its competing phases and elements may have used any of our builds. Put on one zero, their energies agreed within 0.13 meV per atom in nine of ten, but about one magnetic run in fifty ended in another state."}, "notes": ["The hull is built from a list of measured and predicted phases of these elements, in the same method. Most of those were relaxed by a learned potential and then loosely by DFT, which in a few left the potential's cell as it was.", "The states at the Fermi level are averaged over about 0.1 eV.", "A label such as La1 counts that element's sites, in the structure's order.", "The formation energy is relative to double hcp La and hcp Zn."], "caution": "Some of these results are doubtful; see the notes after them.", "values": {"formation_energy_eV_per_atom": -0.192, "energy_above_hull_meV_per_atom": 0, "cohesive_energy_eV_per_atom": 3.51, "band_gap_eV": 0.0, "states_at_fermi_level_per_eV_per_atom": 0.78, "unenhanced_sommerfeld_coefficient_mJ_per_K2_per_mol_of_atoms": 1.83, "density_g_per_cm3": 6.17, "volume_Å3_per_atom": 32.42, "magnetic_order": "antiferromagnetic", "kind_of_order_is_decided_in_this_method": true, "net_moment_μB_per_formula_unit": 0.0, "dimensions_of_bonding": 3, "is_polar": false, "nearest_neighbours_Å": {"La–Zn": 3.24, "La–La": 3.54}, "neighbours": {"La1": "12 La (8 at 3.78 and 4 at 3.83 Å) [cuboctahedron]", "La2": "4 Zn at 3.24 Å and 9 La (1 at 3.54, 4 at 3.78 and 4 at 3.83 Å)", "Zn": "8 La at 3.24 Å [cube]"}, "shortest_distances_of_other_pairs_Å": {"Zn–Zn": 3.83}, "lowest_mixture_of_other_formulas": [{"formula": "La2Zn", "space_group": "I4/mmm", "share_of_atoms": 0.75, "formation_energy_eV_per_atom": -0.242, "structure_is_by_analogy": true}, {"formula": "La", "share_of_atoms": 0.25}], "energy_above_that_mixture_meV_per_atom": -11}, "structure": {"cell": {"a": 3.834, "c": 8.823}, "sites": [["La", "1a", 0, 0, 0], ["La", "2h", 0.5, 0.5, 0.2994], ["Zn", "1b", 0, 0, 0.5]], "relaxed_in": "r²SCAN", "before_relaxation": {"source": "a calculated one from the Alexandria database", "space_group": "P4/mmm", "cell": {"a": 3.775, "c": 8.894}, "sites": [["La", "1a", 0, 0, 0], ["La", "2h", 0.5, 0.5, 0.2923], ["Zn", "1b", 0, 0, 0.5]]}}, "notes_on_the_results": {"notes": ["DFT reaches this structure both by itself and after a learned potential has taken the relaxation's first steps. No distortion of lower symmetry was looked for, except any that an order of spins or orbitals brings, so the crystal may be unstable against one.", "Another structure of this formula, one from Alexandria in space group P4/mmm too, with much the same sites but 3% smaller in volume, lies 31 meV per atom above the crystal.", "DFT often gives a metal weak moments that the real one lacks, so this one's may not be real."]}, "run_times": {"relaxation_and_ground_state": ["The learned potential PET-MAD, first guess at the structure, which DFT may not use (4 atoms): 13 s on 4 vCPUs (AMD EPYC).", "r²SCAN single point, 17 runs: from 7 s (4 atoms, 64 k-points, spin-polarised) to 30 s (8 atoms, 324 k-points, spin-polarised) on 4 vCPUs (AMD EPYC), summing to 4.3 min.", "r²SCAN relaxation, 4 runs (4 atoms): from 11 s (147 k-points, 4 steps) to 62 s (294 k-points, spin-polarised, 10 steps) on 4 vCPUs (AMD EPYC), summing to 2.5 min.", "r²SCAN relaxation, 3 runs (spin-polarised, 5 steps): from 18 s (8 atoms, 196 k-points) to 22 s (4 atoms, 1,620 k-points) on 16 vCPUs (AMD EPYC), summing to 62 s.", "r²SCAN single point with band energies (8 atoms, 324 k-points, bands at 111 k-points, spin-polarised): 19 s on 16 vCPUs (AMD EPYC).", "Together these used 50 vCPU-minutes."]}}